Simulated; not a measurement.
{"material": "amorphous SiO₂/largely crystalline HfO₂ with an oxide layer of 75% Be and 25% Li", "family": "dipole layers between amorphous silica and largely crystalline hafnia", "design": {"dopant": "Li", "codopant": "Be", "share": 75}, "added_cations_1e14_per_cm2": {"Be": 5.44, "Li": 1.81}, "method": "Learned potentials made this structure. NEP89 quenched the two films, and PET-MAD relaxed them, and then, with every mass set to 25 u, melted the middle of the stack at 5000 K, held it at 3200 K for 4.5 ps, cooled it to 1400 K in 9 ps and then to 100 K, and relaxed it. r²SCAN at 500 eV (PAW, Γ point, dipole correction) then relaxed it for up to 12 steps, towards 0.12 eV/Å. Atoms tagged 0 stayed where the potentials put them, and those tagged 2 moved as one body. The undoped stacks' and crystalline oxides' values were calculated beforehand in the DFT code, with the same PAW files. A threshold shift is the vacuum step of a blank, which is the same stack with a layer of HfO₂, less this stack's.", "check_against_measurements": "This method missed its check: for six elements, differences between mean shifts were 0.32 V off, where 0.25 was allowed and predicting no change gives 0.44. That supports a large change's direction, and not its size. The other quantities are unchecked. No measured shift was compared for Be. No measured shift was compared for Li.", "limits": "There is no silicon channel, gate metal or fixed charge, and the layer was put at the interface by hand. The potentials have no explicit long-range electrostatics. PET-MAD's energies favour large dipoles more than r²SCAN's do, so it probably exaggerates differences between layers. The slab's free faces can set its gap. The melt's height is fixed by an assumed volume for each oxide, which the added thickness mostly repeats.", "note": "This is one small glass. Its step scatters from glass to glass by 0.6 to 1.2 V, depending on the layer, so only the mean of many is a prediction. A state's shares are as the DFT code divides it among the atoms, and another division would give other shares.", "zero_of_the_shifts": "The blank only adds HfO₂ to HfO₂, which should shift nothing, yet its vacuum step lies 0.26 ± 0.05 V from that of the stack with no layer, for an unknown cause. So the zero of these shifts is unsure by about that much, and those from the blank were mostly more negative than the measured ones. This layer's mean shift is negative from the blank and positive from the stack with no layer, so the calculation doesn't show which way it moves a threshold.", "threshold_shift_of_all_cells_V": {"mean": -0.21, "standard_error": 0.079, "cells": 128, "mean_from_the_stack_with_no_layer": 0.055}, "r2SCAN": {"vacuum_step_hafnia_less_silica_eV": -1.113, "slab_gap_eV": 4.587, "highest_filled_state_shares": {"Si": 0.0, "O": 0.95, "Hf": 0.04, "Be": 0.01, "Li": 0.0}, "lowest_empty_state_shares": {"Si": 0.0, "O": 0.4, "Hf": 0.6, "Be": 0.0, "Li": 0.0}, "threshold_shift_V": -0.979, "largest_force_left_eV_per_angstrom": 0.045, "dopants": {"Be": {"effective_coordination_number": 3.07, "oxygen_bond_angstrom": 1.555, "share_of_its_oxygens_on_Si": 0.43, "share_of_its_oxygens_on_Hf": 0.57}, "Li": {"effective_coordination_number": 3.1, "oxygen_bond_angstrom": 1.919, "share_of_its_oxygens_on_Si": 0.71, "share_of_its_oxygens_on_Hf": 0.29}}, "Si_O_Si_bridges": 44, "oxygens_on_one_Si": 8, "O_O_bonds": 0}, "structure_from_the_learned_potentials": {"cell_angstrom": [10.5, 10.5, 28.0], "elements": "Si O Si Si Si O O O O Si O O Si O O O O O Si O O Si O O Si Si O Si O Si O O O O Si O O Si O Si O O O Si Si O Si Si Si O Si O O O Si O O O O O O O O Si O O O O O Si O O O Hf Hf Hf Hf Hf Hf O Hf O Hf O O O O O Hf Hf O O O O Hf O O O Hf O O O O O Hf O O O O Hf Hf Hf Hf O O O O O O O O Hf O Hf O O O Hf O O O O Hf O O O O Hf O Hf O O Hf O Be O Be O Be Li O Be Be Li O O O Be O", "tags": "111101100011101111100011001001100010010001111001001111000110010000110111121221211111212122211222211112121211212212112211112112211122112222221222111111111111111", "positions_angstrom": [[8.191, 9.704, 11.98], [8.51, 0.742, 12.299], [8.768, 5.89, 11.078], [2.626, 7.859, 9.551], [8.864, 7.868, 6.575], [2.094, 3.046, 12.535], [2.063, 7.519, 11.01], [5.533, 2.681, 6.913], [7.373, 4.471, 6.273], [2.384, 2.802, 9.128], [4.188, 9.662, 13.467], [8.995, 4.419, 10.451], [4.583, 5.35, 12.13], [10.433, 10.126, 8.804], [4.949, 10.331, 10.881], [8.944, 1.92, 9.694], [8.212, 9.305, 10.356], [3.212, 1.593, 9.871], [8.422, 7.815, 9.667], [9.747, 3.645, 5.624], [7.304, 3.575, 8.717], [9.928, 2.061, 6.004], [5.352, 6.676, 12.628], [9.215, 8.724, 12.704], [4.35, 5.27, 9.033], [6.373, 3.944, 7.423], [3.175, 9.379, 9.456], [0.784, 9.171, 7.792], [3.167, 4.187, 8.914], [1.658, 6.473, 12.186], [0.737, 5.201, 11.72], [6.188, 0.344, 5.894], [8.029, 0.079, 7.739], [1.421, 7.861, 8.477], [0.848, 3.569, 11.655], [2.064, 2.247, 7.665], [4.922, 0.519, 8.247], [5.896, 2.778, 13.489], [10.311, 8.581, 6.654], [8.949, 4.845, 6.406], [3.718, 6.763, 9.112], [0.892, 7.365, 13.307], [6.654, 9.387, 12.472], [8.865, 3.562, 9.103], [4.058, 0.228, 9.601], [1.906, 10.106, 7.108], [2.13, 1.106, 6.532], [8.885, 2.092, 13.116], [5.07, 1.144, 6.746], [5.334, 5.141, 7.764], [5.273, 10.323, 12.48], [7.402, 6.741, 10.411], [7.536, 3.05, 13.265], [9.719, 7.032, 10.293], [7.746, 10.481, 6.134], [3.649, 1.097, 5.948], [9.071, 6.394, 5.9], [4.919, 5.098, 10.544], [5.046, 3.962, 12.808], [9.815, 1.931, 7.633], [0.899, 1.515, 5.533], [5.609, 1.359, 12.772], [9.45, 4.824, 7.962], [9.256, 0.728, 8.572], [8.181, 7.773, 8.06], [7.981, 8.925, 5.694], [3.045, 5.711, 12.578], [10.047, 2.874, 12.331], [8.751, 1.072, 5.416], [10.32, 8.491, 13.894], [8.627, 5.772, 12.626], [1.092, 3.123, 10.082], [0.469, 9.933, 14.254], [7.165, 9.138, 22.154], [5.245, 7.49, 17.162], [8.915, 6.554, 21.055], [5.412, 1.302, 21.053], [3.554, 4.797, 18.457], [5.412, 6.551, 21.056], [7.258, 1.471, 16.909], [7.132, 5.036, 18.482], [2.741, 8.345, 15.337], [8.811, 2.961, 16.392], [5.314, 7.757, 15.123], [1.911, 10.432, 22.524], [8.973, 1.067, 18.994], [0.168, 5.145, 20.576], [1.941, 6.198, 18.887], [0.164, 9.14, 22.155], [1.912, 6.552, 21.06], [0.16, 10.394, 20.571], [1.907, 0.763, 18.763], [3.497, 3.468, 16.842], [3.661, 10.389, 20.569], [0.164, 3.888, 22.157], [7.164, 2.415, 20.765], [1.911, 2.738, 22.58], [8.757, 4.563, 15.216], [9.249, 7.464, 17.097], [5.762, 9.315, 17.846], [0.315, 6.116, 16.874], [8.914, 7.989, 22.582], [0.553, 8.534, 17.696], [5.412, 10.43, 22.526], [7.241, 0.142, 18.388], [0.164, 7.67, 20.765], [1.876, 3.589, 18.738], [8.974, 6.338, 18.902], [8.911, 10.431, 22.53], [3.882, 10.3, 18.44], [8.914, 1.302, 21.055], [3.664, 9.138, 22.153], [10.477, 10.306, 18.398], [1.913, 7.992, 22.583], [5.431, 1.136, 18.917], [7.26, 6.52, 16.919], [7.165, 10.388, 20.569], [3.662, 7.664, 20.768], [5.464, 6.397, 18.903], [8.635, 9.235, 17.91], [3.713, 6.114, 16.882], [5.336, 2.507, 16.968], [0.163, 2.422, 20.762], [1.912, 2.178, 17.092], [0.273, 3.388, 16.823], [7.164, 7.665, 20.766], [8.91, 5.18, 22.527], [2.039, 7.355, 16.924], [3.433, 8.446, 17.96], [9.542, 7.922, 15.197], [5.413, 2.738, 22.579], [3.659, 5.137, 20.573], [0.209, 4.793, 18.422], [5.379, 3.831, 18.623], [7.161, 5.139, 20.571], [3.662, 2.415, 20.766], [5.411, 5.18, 22.529], [3.662, 3.887, 22.156], [8.915, 2.739, 22.582], [1.91, 1.304, 21.051], [3.758, 0.964, 16.871], [5.414, 7.989, 22.58], [7.163, 3.886, 22.155], [1.913, 5.181, 22.536], [8.066, 5.045, 13.826], [6.729, 5.58, 14.446], [5.866, 6.735, 14.081], [9.401, 1.752, 14.638], [4.068, 8.526, 14.563], [2.335, 10.077, 14.53], [6.882, 4.0, 16.694], [7.334, 5.225, 15.776], [0.223, 0.784, 15.078], [6.147, 7.708, 11.423], [8.828, 3.856, 18.323], [0.181, 0.787, 16.713], [1.727, 1.654, 14.982], [2.087, 2.454, 13.838], [5.449, 2.588, 14.998]]}, "structure_after_r2SCAN": {"cell_angstrom": [10.5, 10.5, 28.0], "elements": "Si O Si Si Si O O O O Si O O Si O O O O O Si O O Si O O Si Si O Si O Si O O O O Si O O Si O Si O O O Si Si O Si Si Si O Si O O O Si O O O O O O O O Si O O O O O Si O O O Hf Hf Hf Hf Hf Hf O Hf O Hf O O O O O Hf Hf O O O O Hf O O O Hf O O O O O Hf O O O O Hf Hf Hf Hf O O O O O O O O Hf O Hf O O O Hf O O O O Hf O O O O Hf O Hf O O Hf O Be O Be O Be Li O Be Be Li O O O Be O", "tags": "111101100011101111100011001001100010010001111001001111000110010000110111121221211111212122211222211112121211212212112211112112211122112222221222111111111111111", "positions_angstrom": [[8.438, 9.683, 11.952], [8.82, 0.703, 12.268], [8.915, 5.893, 11.035], [2.645, 7.877, 9.538], [8.864, 7.868, 6.575], [2.347, 3.034, 12.396], [2.165, 7.547, 11.027], [5.533, 2.681, 6.913], [7.373, 4.471, 6.273], [2.384, 2.802, 9.128], [4.489, 9.65, 13.43], [9.04, 4.4, 10.451], [4.79, 5.312, 12.129], [10.433, 10.126, 8.804], [5.041, 10.319, 10.841], [8.94, 1.912, 9.69], [8.396, 9.295, 10.333], [3.23, 1.596, 9.874], [8.522, 7.802, 9.645], [9.747, 3.645, 5.624], [7.304, 3.575, 8.717], [9.928, 2.061, 6.004], [5.618, 6.598, 12.639], [9.452, 8.695, 12.678], [4.35, 5.27, 9.033], [6.373, 3.944, 7.423], [3.185, 9.399, 9.458], [0.784, 9.171, 7.792], [3.167, 4.187, 8.914], [1.869, 6.449, 12.181], [0.973, 5.195, 11.646], [6.188, 0.344, 5.894], [8.029, 0.079, 7.739], [1.421, 7.861, 8.477], [1.044, 3.573, 11.62], [2.064, 2.247, 7.665], [4.922, 0.519, 8.247], [6.205, 2.748, 13.438], [10.311, 8.581, 6.654], [8.949, 4.845, 6.406], [3.718, 6.763, 9.112], [1.118, 7.296, 13.33], [6.882, 9.414, 12.398], [8.867, 3.556, 9.101], [4.085, 0.236, 9.609], [1.906, 10.106, 7.108], [2.13, 1.106, 6.532], [9.182, 2.039, 13.104], [5.07, 1.144, 6.746], [5.334, 5.141, 7.764], [5.505, 10.346, 12.402], [7.526, 6.751, 10.446], [7.836, 2.975, 13.226], [9.84, 6.996, 10.182], [7.746, 10.481, 6.134], [3.649, 1.097, 5.948], [9.071, 6.394, 5.9], [4.993, 5.084, 10.519], [5.307, 3.941, 12.818], [9.815, 1.931, 7.633], [0.899, 1.515, 5.533], [5.842, 1.386, 12.642], [9.45, 4.824, 7.962], [9.256, 0.728, 8.572], [8.181, 7.773, 8.06], [7.981, 8.925, 5.694], [3.267, 5.716, 12.577], [10.273, 2.9, 12.323], [8.751, 1.072, 5.416], [10.584, 8.469, 13.851], [8.948, 5.827, 12.59], [1.092, 3.106, 10.046], [0.815, 9.882, 14.153], [7.768, 9.048, 22.068], [5.818, 7.432, 17.087], [9.518, 6.464, 20.969], [6.016, 1.212, 20.966], [4.128, 4.724, 18.373], [6.016, 6.462, 20.97], [7.835, 1.416, 16.839], [7.686, 4.958, 18.41], [3.161, 8.256, 15.226], [9.335, 2.927, 16.306], [5.77, 7.762, 15.056], [2.515, 10.343, 22.437], [9.568, 1.002, 18.909], [0.771, 5.055, 20.49], [2.518, 6.116, 18.798], [0.768, 9.051, 22.069], [2.516, 6.462, 20.973], [0.764, 10.305, 20.484], [2.489, 0.697, 18.674], [4.066, 3.394, 16.781], [4.265, 10.3, 20.482], [0.767, 3.798, 22.07], [7.768, 2.325, 20.678], [2.515, 2.649, 22.494], [9.229, 4.532, 15.114], [9.805, 7.398, 17.061], [6.345, 9.251, 17.767], [0.864, 6.05, 16.772], [9.518, 7.9, 22.496], [1.118, 8.453, 17.61], [6.016, 10.341, 22.439], [7.839, 0.072, 18.307], [0.768, 7.581, 20.678], [2.436, 3.508, 18.635], [9.558, 6.251, 18.828], [9.515, 10.341, 22.443], [4.465, 10.224, 18.348], [9.518, 1.213, 20.968], [4.267, 9.048, 22.067], [11.068, 10.232, 18.317], [2.517, 7.902, 22.497], [6.016, 1.061, 18.822], [7.81, 6.441, 16.857], [7.769, 10.298, 20.483], [4.266, 7.574, 20.681], [6.038, 6.325, 18.826], [9.223, 9.156, 17.897], [4.294, 6.044, 16.802], [5.894, 2.416, 16.926], [0.766, 2.333, 20.676], [2.471, 2.106, 16.987], [0.821, 3.325, 16.713], [7.768, 7.575, 20.679], [9.514, 5.091, 22.44], [2.595, 7.265, 16.838], [4.014, 8.382, 17.829], [9.832, 7.926, 15.169], [6.017, 2.649, 22.493], [4.263, 5.048, 20.487], [0.78, 4.715, 18.325], [5.947, 3.748, 18.574], [7.764, 5.049, 20.485], [4.266, 2.326, 20.679], [6.015, 5.09, 22.443], [4.266, 3.797, 22.07], [9.518, 2.649, 22.496], [2.514, 1.214, 20.965], [4.308, 0.883, 16.789], [6.017, 7.9, 22.493], [7.767, 3.797, 22.068], [2.517, 5.092, 22.449], [8.479, 5.084, 13.8], [7.124, 5.529, 14.435], [6.238, 6.662, 14.053], [9.806, 1.687, 14.584], [4.498, 8.495, 14.508], [2.703, 9.947, 14.338], [7.407, 3.93, 16.624], [7.82, 5.178, 15.728], [0.681, 0.729, 14.999], [6.284, 7.73, 11.441], [9.389, 3.794, 18.232], [0.734, 0.709, 16.628], [2.192, 1.579, 14.847], [2.438, 2.38, 13.671], [5.887, 2.475, 14.956]]}, "run_times": ["melt and quench of 2 cells with the learned potential PET-MAD, 64 runs (159 atoms): 2,230 to 5,603 s each on 4 vCPUs (AMD EPYC, Intel Xeon).", "r²SCAN relaxation, 128 runs (159 atoms): 107 to 1,411 s each on 16 vCPUs (AMD EPYC, Intel Xeon).", "HSE06 single point, 4 runs (159 atoms): 487 to 757 s each on 16 vCPUs (AMD EPYC, Intel Xeon)."]}